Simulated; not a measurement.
{"fragment": "Si", "formula": "Si", "covered_by": "Si*, 16 in the cell, or 15.7 a nm²", "face": "Ru(0001)", "about": "Part of a network of reactions for the thermal atomic layer deposition of Ru on itself. The slab was cut from the crystal at rev-vdW-DF2's lattice (a = 2.711, c = 4.276 Å), and is 6.4 Å thick, with its lowest 50% of atoms held. In rev-vdW-DF2's tests of this slab with Cl, CO and an adatom, a finer k-mesh than the energies' moved an energy of adsorption by up to 0.01 eV (0.5%), a wider cell (where the site was the same) by 0.01 eV (0.6%), and more held layers by 0.07 eV (3.3%), where the percentages are of those energies' mean size.", "method": "Plane-wave PAW DFT in our DFT code. rev-vdW-DF2 made the structures and vibrations, from starts that learned potentials proposed, and r²SCAN+rVV10, optB88-vdW and RPBE are single points on those structures. optB88-vdW is close kin to rev-vdW-DF2, so their agreement shows little. RPBE has no dispersion, so it binds large fragments too weakly, to the slab and to each other. A star marks what is adsorbed. Energies are electronic, with no zero-point energy unless they say so. PET-MAD ran with D3 dispersion. The slab is Ru64, with its lowest 32 atoms held, in a cell of 1.02 nm² by 22.5 Å, with a dipole correction. Its k-mesh is 2×2 shifted for structures and 3×3 shifted for energies, which are extrapolated from a Gaussian smearing of 0.2 eV. Each energy had a search for lower electronic states. rev-vdW-DF2's also tested for a magnet, and the other methods have spin only where it found one. In a bond or a structure the slab's atoms are marked (s) and the layer's (l), and z is from the slab's highest atom under the layer alone. Atoms count as bonded within 1.22 times the sum of their covalent radii plus 0.1 Å, and hollows of different stacking aren't told apart. Wavenumbers are with the slab held still, so by the reduced mass the stretch of a bond to one of its atoms is too low, by up to about half where that atom is much the lighter. The layer is held still too, so the stretch of a heavy atom's bond to one of its light atoms can be several times too low. The layer serves as the surface. Its atoms stay near their places in the lowest arrangement found in which all touch the slab, and none of the slab's moves by over about 1.8 Å. Each energy is taken against that layer alone. Whatever the equation names is added to the whole layer. Whether such a layer would form, or last at a process's temperature, isn't tested here.", "the_layer_alone_in_rev-vdW-DF2": {"copies_by_their_bonds": {"Si to 3 Ru": 16}, "contacts_of_bonding_length_between_copies": {"Si–Si": 48}}, "known_errors": ["Against 9 binding energies of H, O and small molecules on Ru, Rh and Ir, derived from measurements, the mean absolute error was 0.33 eV (29% of the mean size) in rev-vdW-DF2, 0.49 (43%) in r²SCAN+rVV10, 0.33 (29%) in optB88-vdW and 0.29 (25%) in RPBE. In rev-vdW-DF2, all of them were too strong. RPBE's error is mostly that of NH₃ and two alkanes, which it binds too weakly or not at all. In rev-vdW-DF2, 7 differences between them of over 0.2 eV (0.61 on average) were 25% off, and 100% had the right sign. So rev-vdW-DF2 missed our pass mark (0.2 eV and 25%, with differences under 50% off and 85% right in sign). Trends between faces are barely tested. No measured case had a halogen, a precursor or a large ligand, or was on Mo or a compound.", "No measured case had B, Si, P, a bare cluster or a C–C scission, and the error in an energy of formation grows with each atom.", "That check is of clean faces. Among spectators only two values were checked, water's binding among O on Ru and CO's barrier to burning among O on Rh (with 0.44 of a layer, against the measured 0.5), and the mean absolute error was 0.18 eV (20% of the mean size) in rev-vdW-DF2, 0.33 (37%) in r²SCAN+rVV10, 0.18 (21%) in optB88-vdW and 0.27 (30%) in RPBE. These are too few for a pass.", "A lower arrangement may exist. A fragment that is no step's reactant has seldom had such a start.", "Of 161 random states and tops on covered faces, a search twice as long from another seed found one lower by over 0.1 eV for 29 (18%), by 1.12 eV at most, and only a higher one for 25. It found one for 1 of the 2 that had none.", "In 14 random cases with no spin in the narrower cells, VASP's r²SCAN+rVV10 gave the saddles' heights over their two ends within 0.008 eV of this program's on average (1.0% of their mean size), and 0.04 eV at worst."], "search": "The learned potential PET-MAD relaxed 32 starts. Another learned potential relaxed the lowest again, with more starts. DFT relaxed 2 of the proposed structures.", "reaction": "SiH4(g) → Si* + 2 H2(g)", "its_energy_eV": {"covered": {"rev-vdW-DF2": -0.51, "r²SCAN+rVV10": -0.65, "optB88-vdW": -0.38, "RPBE": -0.24, "range": "0.41 eV, 92% of their mean size (0.27 eV without RPBE)", "signs": "agree"}, "clean": {"rev-vdW-DF2": -1.25, "r²SCAN+rVV10": -1.3, "optB88-vdW": -1.13, "RPBE": -0.85}}, "rise_from_the_clean_face_eV": {"rev-vdW-DF2": 0.74, "r²SCAN+rVV10": 0.65, "optB88-vdW": 0.76, "RPBE": 0.61, "range": "0.15 eV, 22% of their mean size (0.11 eV without RPBE)", "signs": "agree"}, "in_rev-vdW-DF2": {"bonded": "Si to 3 Si", "bonded_on_the_clean_face": "Si to 3 Ru", "bonds_to_the_slab_Å": {"Si1–Si(l)": [2.43, 2.44, 2.44]}, "bader_charge_e": 0.34, "work_function_eV": {"the_layer_alone": 5.33, "with_it": 5.17}, "wavenumbers_cm-1": "201 202 295", "structure_Å": "Si1 0.00 0.00 3.67; Si(l) -0.02 -1.70 1.92; Si(l) -1.46 0.85 1.92; Si(l) 1.46 0.86 1.92"}, "doubts": ["Some of these results are doubtful; see the notes after them."], "notes_on_the_results": {"doubts": ["The layer itself may not last. In rev-vdW-DF2 a structure of it in which a copy rose out of contact with the slab lay 0.62 eV lower, and was set aside."]}, "run_times": ["a search for a fragment's layers with the learned potential PET-MAD (86 atoms): 1,168 s on 16 vCPUs (AMD EPYC).", "anneals by molecular dynamics, and relaxations with a learned potential, and not DFT (80 atoms): 99 s on one shared H100.", "relaxations with a learned potential, and not DFT, 2 runs (80 to 81 atoms): 1 to 4 s each on one shared H100.", "rev-vdW-DF2 relaxation of a slab in our DFT code, 6 runs (80 to 81 atoms): 40 to 85 s each on 16 vCPUs (AMD EPYC).", "rev-vdW-DF2 single point on a slab in our DFT code, with a search for lower electronic states, 3 runs (80 to 81 atoms): 19 to 437 s each on 16 vCPUs (AMD EPYC, Intel Xeon).", "a search for a fragment's poses with the learned potential PET-MAD (81 atoms): 48 s on 16 vCPUs (AMD EPYC).", "r²SCAN+rVV10 single point on a slab in our DFT code, with a search for lower electronic states, 2 runs (80 to 81 atoms): 103 to 170 s each on 16 vCPUs (AMD EPYC).", "optB88-vdW single point on a slab in our DFT code, with a search for lower electronic states, 2 runs (80 to 81 atoms): 30 to 57 s each on 16 vCPUs (AMD EPYC, Intel Xeon).", "RPBE single point on a slab in our DFT code, with a search for lower electronic states, 2 runs (80 to 81 atoms): 25 to 64 s each on 16 vCPUs (AMD EPYC, Intel Xeon).", "rev-vdW-DF2 force constants of an adsorbate by finite differences in our DFT code (81 atoms): 115 s on 16 vCPUs (Intel Xeon)."]}